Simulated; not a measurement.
{"formula": "Rb3TeF8", "space_group": "I-42m", "property": "relaxed structure and formation energy", "method": {"name": "r²SCAN", "program": "dft", "known_error": "On oxides and halides in our tests, it missed measured formation enthalpies by 0.07 eV per atom and volumes by 1% on average. Its competing phases and elements may have used any of our builds. Put on one zero, their energies agreed within 0.13 meV per atom in nine of ten, but about one magnetic run in fifty ended in another state."}, "notes": ["The values with spin–orbit coupling rest on a further run, with no atom moved and the spins started along c. All the others leave it out.", "The hull is built from a list of measured and predicted phases of these elements, in the same method. Most of those were relaxed by a learned potential and then loosely by DFT, which in a few left the potential's cell as it was.", "A label such as Rb1 counts that element's sites, in the structure's order.", "The formation energy is relative to bcc Rb, trigonal Te and F₂ molecules.", "Our list of phases has no other structure of this formula, so none was compared.", "Its gap is called direct or indirect in the zone of the magnetic cell, which is twice as large as the crystal's primitive cell and folds its bands.", "r²SCAN can choose the wrong magnetic order, or give one to a crystal that really has none."], "caution": "Some of these results are doubtful; see the notes after them.", "values": {"formation_energy_eV_per_atom": -2.557, "energy_above_hull_meV_per_atom": 45, "cohesive_energy_eV_per_atom": 3.52, "band_gap_eV": 0.49, "gap_is_direct": false, "least_direct_gap_eV": 0.59, "density_g_per_cm3": 4.16, "volume_Å3_per_atom": 17.81, "magnetic_order": "antiferromagnetic", "kind_of_order_is_decided_in_this_method": true, "net_moment_μB_per_formula_unit": 0.0, "formation_energy_with_spin_orbit_eV_per_atom": -2.55, "band_gap_with_spin_orbit_eV": 0.49, "dimensions_of_bonding": 3, "is_polar": false, "nearest_neighbours_Å": {"Te–F": 2.07, "Rb–F": 2.75}, "neighbours": {"Rb1": "8 F (4 at 2.89 and 4 at 3.17 Å)", "Rb2": "8 F (4 at 2.75 and 4 at 2.98 Å)", "Te": "8 F (4 at 2.07 and 4 at 2.09 Å) [TeF₈ triangular dodecahedron]", "F1": "1 Te at 2.09 Å and 3 Rb (2 at 2.75 and 1 at 3.17 Å)", "F2": "1 Te at 2.07 Å and 3 Rb (1 at 2.89 and 2 at 2.98 Å)"}, "lowest_mixture_of_other_formulas": [{"formula": "Rb2TeF8", "space_group": "Imm2", "share_of_atoms": 0.458, "formation_energy_eV_per_atom": -2.472, "structure_is_by_analogy": true}, {"formula": "RbTeF5", "space_group": "Pnma", "share_of_atoms": 0.292, "formation_energy_eV_per_atom": -2.576, "structure_is_from": "the Materials Project"}, {"formula": "RbF", "space_group": "Fm-3m", "share_of_atoms": 0.25, "formation_energy_eV_per_atom": -2.87, "structure_is_from": "the Materials Project"}], "energy_above_that_mixture_meV_per_atom": 45}, "structure": {"cell": {"a": 6.798, "c": 9.249}, "sites": [["Rb", "2a", 0, 0, 0], ["Rb", "4d", 0, 0.5, 0.25], ["Te", "2b", 0, 0, 0.5], ["F", "8i", 0.1272, 0.1272, 0.3163], ["F", "8i", 0.2064, 0.2064, 0.5644]], "relaxed_in": "r²SCAN", "before_relaxation": {"source": "a calculated one from the Alexandria database", "space_group": "I-42m", "cell": {"a": 6.729, "c": 10.181}, "sites": [["Rb", "2a", 0, 0, 0], ["Rb", "4d", 0, 0.5, 0.25], ["Te", "2b", 0, 0, 0.5], ["F", "8i", 0.1328, 0.1328, 0.3335], ["F", "8i", 0.2106, 0.2106, 0.5638]]}}, "notes_on_the_results": {"notes": ["DFT reaches this structure both by itself and after a learned potential has taken the relaxation's first steps. No distortion of lower symmetry was looked for, except any that an order of spins or orbitals brings, so the crystal may be unstable against one.", "In r²SCAN, a gap as narrow as this crystal's is often half the real one, or less.", "By the formula's charges, its Te has a partly filled s shell, so in the real crystal those ions may split into two valences, and have no moments. In our tests the lowest forms of BaBiO₃, SrBiO₃ and BiO₂ had two Bi sites and no moments."]}, "run_times": {"relaxation_and_ground_state": ["The learned potential PET-MAD, first guess at the structure, which DFT may not use (12 atoms): 10 s on 4 vCPUs (AMD EPYC).", "r²SCAN single point, 11 runs: from 13 s (12 atoms, 75 k-points, spin-polarised, light settings) to 49 s (24 atoms, 54 k-points, spin-polarised, light settings) on 4 vCPUs (Intel Xeon), summing to 4.6 min.", "r²SCAN single point, 5 runs (spin-polarised): from 13 s (24 atoms, 54 k-points, light settings) to 26 s (24 atoms, 216 k-points) on 16 vCPUs (Intel Xeon), summing to 94 s.", "r²SCAN relaxation, 5 runs (spin-polarised): from 14 s (24 atoms, 54 k-points, 2 steps) to 29 s (12 atoms, 192 k-points, 6 steps) on 16 vCPUs (Intel Xeon), summing to 1.8 min.", "r²SCAN single point with band energies, 3 runs (24 atoms, spin-polarised): from 17 s (36 k-points, bands at 10 k-points) to 53 s (216 k-points, bands at 41 k-points) on 16 vCPUs (Intel Xeon), summing to 1.9 min.", "r²SCAN+SOC single point with band energies (24 atoms, 36 k-points, bands at 10 k-points): 46 s on 16 vCPUs (Intel Xeon).", "Together these used 1.9 vCPU-hours."]}}